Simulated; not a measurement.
{"formula": "SrCaCoF6", "space_group": "P-31c", "property": "refractive index and optical absorption", "method": {"name": "r²SCAN+U by independent particles, moved to HSE06's gap, without excitons, local fields, phonons or spin–orbit coupling", "program": "dft", "known_error": "We have no test on magnets, and in our tests on 54 other crystals with direct gaps over 1.2 eV, it missed the refractive index measured below the gap by 3% on average."}, "notes": ["In a magnet one shift for all transitions is crude, and those within an ion's own shell, which colour many such crystals, are missing.", "The onsets share the error of HSE06's gap. In our tests on 44 magnetic insulators of 3d metals, HSE06 missed the measured gap, mostly an edge of absorption, by 0.7 eV on average, and was usually too wide.", "The remaining notes are on the crystal's structure and ground state.", "In our tests on five chlorides and bromides, the gap in r²SCAN with a U was up to 1.5 eV too narrow. We have tested no fluoride, whose gap may be several eV too narrow.", "r²SCAN+U can choose the wrong magnetic order, or give one to a crystal that really has none."], "caution": "The crystal's structure or ground state is in some doubt; see the notes after the results.", "values": {"refractive_index_at_long_wavelengths": 1.44, "electronic_permittivity": 2.08, "refractive_index_at_589_nm": 1.45, "refractive_index_at_589_nm_by_polarisation": {"across c": 1.46, "along c": 1.44}, "birefringence_at_long_wavelengths": 0.019, "birefringence_at_589_nm": 0.02, "abbe_number": 88, "onset_of_direct_absorption_at_1_per_μm_eV": 7.81, "onset_above_band_gap_eV": 2.55, "onset_of_direct_absorption_at_10_per_μm_eV": 8.22, "direct_absorption_at_589_nm_per_μm": 0, "efficiency_of_an_ideal_solar_cell_0.5_μm_thick_by_direct_absorption_percent": 0.0}, "structure": {"cell": {"a": 5.64, "c": 10.157}, "sites": [["Sr", "2b", 0, 0, 0], ["Ca", "2c", "1/3", "2/3", 0.25], ["Co", "2d", "2/3", "1/3", 0.25], ["F", "12i", 0.0261, 0.3641, 0.6397]], "relaxed_in": "r²SCAN+U (U = 2.3 eV on Co)", "starting_structure": "a calculated one from the Alexandria database"}, "ground_state": {"method": "r²SCAN+U", "program": "dft", "energy_above_hull_meV_per_atom": 75, "magnetic_order": "ferromagnetic", "kind_of_order_is_decided_in_this_method": false}, "notes_on_the_results": {"notes": ["Every transition is moved up by 1.15 eV, which makes the least direct gap 5.26 eV, as in HSE06. That is also its band gap.", "The transition across r²SCAN+U's least direct gap, at M, is forbidden or nearly so: its Kane energy 2|p|²/m is under 0.01 eV. No transition at that point up to 3.0 eV higher has a mean Kane energy of 1 eV.", "Direct absorption that is under 1 per μm, but can still matter in a thick piece, begins at the least direct gap of 5.26 eV.", "The polarisations' onsets lie close together: their spread, from where one reaches 1 per μm to where all do, is 0.02 eV.", "Up to 12 eV, the mean ε₂, smoothed, has peaks of 1.1 at 9.4 eV and 1.4 at 10.6 eV.", "The remaining notes are on the crystal's structure and ground state.", "The magnetic order is undecided, since the lowest states are too close to rank with confidence."]}, "run_times": {"this_property": ["HSE06 single point (18 atoms, 32 k-points, spin-polarised): 33 s on 16 vCPUs (AMD EPYC).", "r²SCAN+U single point with independent-particle optics, 2 runs (18 atoms, 196 k-points, spin-polarised): 34 s (1 k-point for the optics, 63 empty bands) and 8.5 min (89 empty bands) on 16 vCPUs (AMD EPYC).", "Together these used 2.6 vCPU-hours."]}}